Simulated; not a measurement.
{"formula": "Sc2Co3Al9", "space_group": "Cmcm", "property": "Bader charges", "method": {"name": "r²SCAN, with Bader's analysis of the density", "program": "our DFT code", "known_error": "In our tests on over 100 crystals, our DFT code's and VASP's mean charges of an element differed by 0.01 e in the median, and by about 0.3 e at most, in perchlorates, where our DFT code's match a calculation with all the electrons."}, "notes": ["Sites are numbered by element in the order of the structure's list, and are given only where an element's atoms differ by 0.05 e or more.", "A Bader charge is not an oxidation state: in a salt it's usually smaller, and in an alloy it also counts how the atoms share the space.", "Our own script averages the atoms' charges, and gives any maximum of the density on a bond between two like atoms of a non-metal or metalloid to those atoms.", "Electrons between the atoms, as in an electride, count as an atom's unless the density has a maximum there."], "values": {"mean_charges_e": {"Sc": 1.44, "Co": -4.13, "Al": 1.06}, "charges_of_unlike_sites_e": {"Al1": 0.76, "Al2": 1.26, "Al3": 0.84, "Al4": 1.14}, "mean_basin_volumes_Å3": {"Sc": 11.5, "Co": 29.1, "Al": 10.5}}, "structure": {"cell": {"a": 12.474, "b": 7.299, "c": 9.001}, "sites": [["Sc", "8g", 0.1598, 0.1668, 0.25], ["Co", "4a", 0, 0, 0], ["Co", "8e", 0.3284, 0, 0], ["Al", "4c", 0, 0.8812, 0.25], ["Al", "8f", 0, 0.3295, 0.0443], ["Al", "8g", 0.1106, 0.5492, 0.25], ["Al", "16h", 0.1703, 0.165, 0.5735]], "relaxed_in": "r²SCAN", "starting_structure": "a calculated one from the Materials Project"}, "ground_state": {"method": "r²SCAN", "program": "our DFT code", "energy_above_hull_meV_per_atom": 0, "magnetic_order": "none"}, "run_times": {"this_property": ["Our DFT code, r²SCAN single point with Bader charges (28 atoms, 240 k-points): 60 s on 16 vCPUs (AMD EPYC)."]}}